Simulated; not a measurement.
{"material": "rock-salt MgO with 6 Be for Mg in 16 formula units, with its cations in a quasi-random order, stress-free", "wanted": "its permittivity, soft modes and gap, as a capacitor's dielectric", "series": ["rock-salt MgO with n times 1 Be for Mg, with its cations in a quasi-random order, stress-free: the share changes"], "method": "Plane-wave PAW DFT in VASP 6.6.1 (a patched build, r10 and r13), at 0 K and without spin, in a neutral periodic cell, Mg₁₀Be₆O₁₆. It has a cutoff of 600 eV, mostly the GW potentials, a correction for Pulay stress, and 16 k-points, moved a quarter of a step off Γ. Its cations' order is the one in that cell whose pair correlations are nearest to a random alloy's. The learned potential PET-MAD searched for distortions from 198 shaken starts, and PBEsol relaxed its lowest 3 minima and went on from the lowest. As each Be can leave its site in many ways, the stress-free cell at first had three searches, of which a later one replaced the first only if PBEsol put it 3 meV per formula unit lower. As the cell repeats, its added Be atoms form an endless network of sites under 4 Å apart. Each functional relaxed the atoms and the lattice itself, and went on downhill wherever a vibration at Γ was unstable, alone or with a strain, whose stiffness was taken from the learned potential. So only distortions with this cell's period were tried. PBEsol then relaxed the cell again from the lowest minimum of at least eight more searches, each four times as long as the first and from another seed. The other functionals relaxed PBEsol's lowest too, and each kept its own lowest. PBEsol had put 5 other forms of the rock-salt cell, with up to 7.7% less volume, within 20 meV per formula unit of its own, so r²SCAN+rVV10 and the LDA then relaxed them too. That gave no minimum of this phase over 0.5 meV per formula unit below the one that each functional already had, which may be such a form itself. Lower forms may remain. Force constants are by central differences: along all 93 directions in PBEsol, and along the soft and polar ones (20 in r²SCAN+rVV10 and 17 in the LDA) in the others, with PBEsol's between the rest. Optical permittivities and Born charges are by perturbation theory, which VASP doesn't have for meta-GGAs. So each permittivity that is labelled r²SCAN+rVV10 has that functional's structure and forces, but PBEsol's optical part and Born charges on that structure. For fields of 1 MV/cm, the atoms are relaxed at fixed strain under the field's forces on their zero-field Born charges, with the symmetry that the field leaves. Gaps are on a finer mesh through Γ. A hybrid's is for the r²SCAN+rVV10 structure, as PBEsol's gap there plus the hybrid's change from it on a coarse mesh. The dielectric-dependent hybrid is PBE0 with its share of exact exchange set to 1 over PBEsol's mean optical permittivity there.", "definitions": "Permittivities are relative and at fixed strain, for one domain with classical ions at 0 K, and have no part from moving walls, hopping defects or carriers. a, b and c are the conventional axes of the ideal rock-salt structure, as this cell deforms them. Where it shears them, values along a, b and c are along the three perpendicular directions that lie nearest to them. A mean is a third of the trace. A numerical range is for every force constant being 0.1 eV/Å² stiffer or softer, and a permittivity is given as over a value where a direction that carries a dipole is too flat to resolve. The permittivity between two fields is the change in electric displacement over the change in field, each applied to the relaxed cell. An axis's soft mode is the lowest transverse vibration that gives at least a tenth of the ions' permittivity along it, or else the one that gives most. Where several give about a tenth, a slight change in the forces can change which that is. A negative frequency is an imaginary one. A polar distortion is one that allows a polarisation which the ions on their ideal sites wouldn't, and may be only a dopant's off-centring. Shifts are from the nearest ideal sites, less the anions' mean shift. Their polarisation has no part from the electrons, and includes that of the atoms that move around a dopant or vacancy, which isn't ferroelectricity. Space groups hold within 0.012 Å, and coordinations are Hoppe's effective ones. A cell's framework is the bonds of the cations on Mg's sites, up to 1.3 times each one's mean length. The cell counts as its phase while it keeps most of the ideal framework's bonds, gains few others, and keeps roughly its shape, so it may be tilted, distorted, or rebuilt around a dopant.", "known_errors": ["Against measurements, where the first method is judged by marks that were set beforehand. In these checks alone, a cell with any polar distortion counts as having a 1/ε of 0, since none of the measured crystals is ferroelectric.", "1/ε of rock-salt oxides at room temperature, in r²SCAN+rVV10, PBEsol and the LDA: 4 values are off by a mean 20%, 32% and 29%, or with signs −18%, −32% and −27% (mark 20%). That passes.", "1/ε between undoped oxides or their axes, in r²SCAN+rVV10, PBEsol and the LDA: 20 changes are off by 23%, 24% and 26% of their mean size (mark 50%); the sign is right in 20, 20 and 20 of 20 (mark 80%). That passes. Scored again afterwards, with each polar cell's own permittivity: 20 changes are off by 24%, 26% and 26% of their mean size; the sign is right in 20, 19 and 20 of 20.", "1/ε with doping or alloying, in rutile, perovskites and MgO, where Al in rutile has only a sign, in r²SCAN+rVV10, PBEsol and the LDA: 7 changes are off by 132%, 122% and 136% of their mean size (mark 50%); the sign is right in 8, 5 and 7 of 10 (mark 80%). That misses. Scored again afterwards, with each polar cell's own permittivity: 7 changes are off by 62%, 72% and 63% of their mean size; the sign is right in 8, 6 and 7 of 10.", "The permittivity in a field has no check against measurements for such oxides.", "Undoped oxides' soft modes at room temperature, in r²SCAN+rVV10, PBEsol and the LDA: 11 values are off by a mean 17%, 27% and 15%, or with signs −14%, −27% and −9% (mark 15%). That misses.", "Undoped oxides' lattice constants at room temperature, in r²SCAN+rVV10, PBEsol and the LDA: 12 values are off by a mean 0.2%, 0.3% and 1.2%, or with signs −0.2%, −0.3% and −1.2% (mark 0.5%). That passes.", "Undoped oxides' optical permittivity, which for the first method is PBEsol's on its structure, in r²SCAN+rVV10, PBEsol and the LDA: 7 values are off by a mean 15%, 16% and 15%, or with signs 15%, 16% and 15% (mark 10%). That misses.", "Undoped oxides' gaps, mostly optical ones, in HSE06, the dielectric-dependent hybrid, r²SCAN+rVV10, PBEsol and the LDA: 18 values are off by a mean 8%, 6%, 29%, 42% and 40%, or with signs −2.6%, 3.0%, −29%, −42% and −40% (mark 10%); 11 changes are off by 38%, 20%, 38%, 48% and 43% of their mean size (mark 50%); the sign is right in 10, 11, 10, 9 and 10 of 11 (mark 80%). That passes.", "Measured films of about Mg₁₃Be₃O₁₆ have a permittivity of 18 (Lee and others), nearly twice MgO's, which this method misses: r²SCAN+rVV10 gives about 9.6, against MgO's 9.5.", "A finer k-mesh moved a soft mode's force constant by up to 0.1 eV/Å² in rutile, anatase and SrTiO₃, which is about 3% of a permittivity of 100, and 30% of one of 1,000. Equivalent axes can differ by as much. Four cases were repeated whole on finer meshes, which moved their gaps by under 1%.", "In the first 63 repeats in Quantum ESPRESSO, with other potentials, PBEsol's 1/ε differed by a median 3%. Soft crystals differed more: KTaO₃'s permittivity was about 330 here and 2,500 there, and BaO's 109 and 75.", "A doped cell is one arrangement, and not an average over them. So the arrangement, and the cell's shape, can decide the sign of a change, and of a trend with the share.", "The learned potential slightly favours polar forms. Of the first 135 cells that were searched again from another seed, two ended lower, by 1 and 4 meV per formula unit. "], "doubts": ["Some of these results are doubtful; see the notes after them."], "static_permittivity_along_a_b_c": {"r²SCAN+rVV10": [15.6, 7.68, 7.0], "PBEsol": [16.5, 7.44, 7.01], "LDA": [14.6, 7.15, 7.06]}, "mean_static_permittivity": {"r²SCAN+rVV10": 10.1, "PBEsol": 10.3, "LDA": 9.61}, "principal_static_permittivities": {"r²SCAN+rVV10": [6.38, 8.28, 15.6], "PBEsol": [6.53, 7.91, 16.5], "LDA": [6.41, 7.79, 14.6]}, "optical_permittivity_along_a_b_c": {"PBEsol on the r²SCAN+rVV10 structure": [3.07, 3.03, 3.02], "PBEsol": [3.09, 3.04, 3.03], "LDA": [3.04, 3.01, 3.0]}, "along a (the most polarisable axis in PBEsol)": {"static_permittivity's_numerical_range": {"r²SCAN+rVV10": [15.2, 16.0], "PBEsol": [16.0, 17.1], "LDA": [14.3, 15.0]}, "permittivity_between_fields_of_±1_MV_per_cm": {"r²SCAN+rVV10": 15.6, "PBEsol": 16.6, "LDA": 14.6}, "polarisation_gained_in_each_field_uC_per_cm2": {"r²SCAN+rVV10": [1.28, 1.31], "PBEsol": [1.35, 1.41], "LDA": [1.19, 1.22]}, "energy_stored_in_each_field_J_per_cm3": {"r²SCAN+rVV10": [0.64, 0.65], "PBEsol": [0.67, 0.71], "LDA": [0.59, 0.61]}}, "soft_mode_along_a_b_c_per_cm": {"r²SCAN+rVV10": [167, 175, 693], "PBEsol": [133, 536, 677], "LDA": [173, 552, 697]}, "its_share_of_the_ions'_permittivity": {"r²SCAN+rVV10": [0.18, 0.12, 0.13], "PBEsol": [0.12, 0.1, 0.13], "LDA": [0.2, 0.11, 0.13]}, "the_cell's_lowest_and_highest_optical_vibration_per_cm": {"PBEsol": [116, 1059]}, "gap_eV": {"r²SCAN+rVV10": 4.36, "PBEsol": 3.54, "LDA": 3.75, "HSE06": 5.42, "dielectric-dependent hybrid": 6.92}, "dielectric-dependent_hybrid's_share_of_exact_exchange": 0.329, "space_group": {"r²SCAN+rVV10": "P1, with a polar distortion", "PBEsol": "P1, with a polar distortion", "LDA": "P1, with a polar distortion"}, "a_b_c_A": {"r²SCAN+rVV10": [4.358, 4.149, 4.362], "PBEsol": [4.403, 4.159, 4.374], "LDA": [4.314, 4.126, 4.336]}, "angles_deg": {"r²SCAN+rVV10": [97.0, 89.2, 89.2], "PBEsol": [97.1, 89.2, 89.2], "LDA": [97.2, 89.3, 89.3]}, "volume_per_formula_unit_A3": {"r²SCAN+rVV10": 19.57, "PBEsol": 19.87, "LDA": 19.14}, "mean_polar_shift_of_Mg_along_a_b_c_A": {"r²SCAN+rVV10": [0.065, 0.001, 0.056], "PBEsol": [0.072, -0.003, 0.055], "LDA": [0.06, 0.0, 0.055]}, "polarisation_of_the_ions'_shifts_by_formal_charges_uC_per_cm2": {"r²SCAN+rVV10": 18.1, "PBEsol": 18.8, "LDA": 17.6}, "what_explains_them_in_r²SCAN+rVV10": {"by_element": {"Mg": {"mean_bond_A": 1.989, "shortest_bond_A": 1.875, "coordination": 4.3, "largest_shift_A": 0.98, "mean_PBEsol_born_charge_along_a_b_c_e": [2.05, 1.82, 1.84]}, "Be": {"mean_bond_A": 1.634, "shortest_bond_A": 1.511, "coordination": 3.4, "largest_shift_A": 1.25, "mean_PBEsol_born_charge_along_a_b_c_e": [1.79, 1.84, 1.7]}, "O": {"largest_shift_A": 1.06, "mean_PBEsol_born_charge_along_a_b_c_e": [-1.95, -1.83, -1.79]}}, "framework's_bonds": {"ideal": 96, "lost": 24, "new": 0}, "valence_edge": {"over_the_mean_potential_at_the_oxygen_cores_eV": 121.82, "elements'_shares": {"O": 0.97}}, "conduction_edge": {"over_the_mean_potential_at_the_oxygen_cores_eV": 126.19, "elements'_shares": {"O": 0.57, "Mg": 0.31, "Be": 0.13}}}, "changes": {"from": "rock-salt MgO, stress-free", "1000 over the mean static permittivity": {"r²SCAN+rVV10": -6.5, "PBEsol": -2.3, "LDA": -2.2, "methods_agree_on_the_sign": "yes"}, "the permittivity between fields of ±1 MV/cm along the most polarisable axis": {"r²SCAN+rVV10": 6.13, "PBEsol": 6.5, "LDA": 5.2, "methods_agree_on_the_sign": "yes"}, "the gap, in eV": {"r²SCAN+rVV10": -1.39, "PBEsol": -1.11, "LDA": -1.29, "HSE06": -1.24, "dielectric-dependent hybrid": -1.19, "methods_agree_on_the_sign": "yes"}}, "r²SCAN+rVV10_structure": {"cell_A": [[4.42, 3.909, 4.125], [4.356, 4.432, -4.582], [-4.36, 4.372, -4.647]], "fractional_positions": {"Mg": "0.2802 0.0734 0.8016; 0.9522 0.9532 0.9077; 0.9610 0.6979 0.6759; 0.4806 0.3327 0.8059; 0.2998 0.5253 0.3374; 0.2926 0.8011 0.5776; 0.8018 0.9013 0.2190; 0.7639 0.1784 0.4239; 0.4620 0.8419 0.2934; 0.7885 0.6522 0.9687", "Be": "0.0286 0.2095 0.1214; 0.3220 0.3246 0.0559; 0.8507 0.4603 0.4243; 0.4453 0.1174 0.4958; 0.7977 0.3816 0.7487; 0.4516 0.6330 0.0142", "O": "0.9669 0.9277 0.4560; 0.9218 0.2463 0.6544; 0.9828 0.4274 0.9259; 0.4489 0.1121 0.0456; 0.2727 0.0410 0.3459; 0.5086 0.5590 0.5782; 0.9659 0.7295 0.1457; 0.3155 0.5264 0.8792; 0.3357 0.2589 0.5903; 0.4282 0.3008 0.2868; 0.7369 0.9234 0.6795; 0.4545 0.8094 0.8283; 0.3025 0.7737 0.0820; 0.7465 0.4455 0.2175; 0.8346 0.1757 0.9767; 0.7994 0.6594 0.4368"}}, "notes_on_the_results": {"doubts": ["From some starts the learned potential relaxed the rock-salt cell into another structure, which it put about 77 meV per formula unit lower, so that cell is probably only metastable.", "The rock-salt cell is far from the ideal phase, since no element of its cations has a mean coordination of over 4.3."]}, "run_times": ["a search with the learned potential PET-MAD, 5 runs (8 to 32 atoms): 26 to 279 s each on 16 vCPUs (AMD EPYC, Intel Xeon).", "a search with the learned potential PET-MAD, 25 runs (32 atoms): 164 to 337 s each on 32 vCPUs (AMD EPYC, Intel Xeon).", "PBEsol relaxation in VASP, 24 runs (32 atoms): 38 to 332 s each on 32 vCPUs (AMD EPYC, Intel Xeon).", "PBEsol forces on displaced atoms in VASP, 28 runs (32 atoms): 299 to 677 s each on 32 vCPUs (AMD EPYC, Intel Xeon).", "r²SCAN+rVV10 relaxation in VASP, 11 runs (32 atoms): 255 to 1,107 s each on 32 vCPUs (AMD EPYC, Intel Xeon).", "PBEsol permittivity and Born charges by perturbation theory in VASP, 4 runs (32 atoms): 267 to 350 s each on 32 vCPUs (AMD EPYC, Intel Xeon).", "r²SCAN+rVV10 forces on displaced atoms in VASP, 21 runs (32 atoms): 303 to 783 s each on 32 vCPUs (AMD EPYC, Intel Xeon).", "LDA relaxation in VASP, 11 runs (32 atoms): 36 to 422 s each on 32 vCPUs (AMD EPYC, Intel Xeon).", "LDA forces on displaced atoms in VASP, 10 runs (32 atoms): 85 to 434 s each on 32 vCPUs (AMD EPYC, Intel Xeon).", "r²SCAN+rVV10 relaxation under constant forces in VASP, 4 runs (32 atoms): 530 to 1,352 s each on 32 vCPUs (AMD EPYC, Intel Xeon).", "PBEsol relaxation under constant forces in VASP, 4 runs (32 atoms): 104 to 149 s each on 32 vCPUs (AMD EPYC, Intel Xeon).", "LDA permittivity and Born charges by perturbation theory in VASP, 2 runs (32 atoms): 206 to 384 s each on 32 vCPUs (AMD EPYC, Intel Xeon).", "LDA relaxation under constant forces in VASP, 4 runs (32 atoms): 89 to 150 s each on 32 vCPUs (AMD EPYC).", "r²SCAN+rVV10 levels on a fine mesh in VASP (32 atoms): 166 s on 32 vCPUs (AMD EPYC).", "PBEsol levels on a fine mesh in VASP, 3 runs (32 atoms): 72 to 116 s each on 32 vCPUs (AMD EPYC, Intel Xeon).", "LDA levels on a fine mesh in VASP (32 atoms): 138 s on 32 vCPUs (AMD EPYC).", "HSE06 single point in VASP, 4 runs (8 to 32 atoms): 30 to 505 s each on 32 vCPUs (AMD EPYC, Intel Xeon).", "dielectric-dependent hybrid single point in VASP (32 atoms): 509 s on 32 vCPUs (Intel Xeon).", "a relaxation with the learned potential PET-MAD (32 atoms): 72 s on 8 vCPUs (AMD EPYC).", "PBEsol relaxation in VASP, 4 runs (8 to 16 atoms): 9 to 29 s each on 16 vCPUs (AMD EPYC, Intel Xeon).", "PBEsol forces on displaced atoms in VASP (16 atoms): 86 s on 16 vCPUs (AMD EPYC).", "r²SCAN+rVV10 relaxation in VASP, 2 runs (8 to 16 atoms): 57 to 439 s each on 16 vCPUs (AMD EPYC, Intel Xeon).", "PBEsol permittivity and Born charges by perturbation theory in VASP (16 atoms): 111 s on 16 vCPUs (Intel Xeon).", "r²SCAN+rVV10 forces on displaced atoms in VASP (16 atoms): 383 s on 16 vCPUs (AMD EPYC).", "LDA relaxation in VASP, 2 runs (8 to 16 atoms): 5 to 36 s each on 16 vCPUs (Intel Xeon).", "LDA forces on displaced atoms in VASP (16 atoms): 42 s on 16 vCPUs (AMD EPYC).", "PBEsol levels on a fine mesh in VASP, 2 runs (8 to 16 atoms): 25 to 38 s each on 16 vCPUs (AMD EPYC, Intel Xeon)."]}